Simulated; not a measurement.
{"formula": "Cr4OF11", "space_group": "P1", "property": "relaxed structure and formation energy", "method": {"name": "r²SCAN+U (U = 1 eV on Cr)", "program": "dft", "known_error": "On oxides and halides with a U in our tests, it missed measured formation enthalpies by 0.03 eV per atom and volumes by 1% on average. Its competing phases and elements may have used any of our builds. Put on one zero, their energies agreed within 0.13 meV per atom in nine of ten, but about one magnetic run in fifty ended in another state."}, "notes": ["A learned potential took the relaxation's first steps, and DFT finished it. No distortion of lower symmetry was looked for, except any that an order of spins or orbitals brings, so the crystal may be unstable against one.", "The hull is built from a list of measured and predicted phases of these elements, in the same method. Most of those were relaxed by a learned potential and then loosely by DFT, which in a few left the potential's cell as it was.", "The energies of the metals with a U, and of O₂, F₂ and Cl₂, each have a shift that is fitted to measured formation enthalpies.", "In our tests on fluorides of Cr and Co, the method favoured the metal's higher valence by about 0.2 eV per metal atom, which bears on the energy above the hull.", "A label such as Cr1 counts that element's sites, in the structure's order.", "The formation energy is relative to Cr's fitted energy, O₂'s fitted energy and F₂'s fitted energy.", "In our tests on five chlorides and bromides, the gap in r²SCAN with a U was up to 1.5 eV too narrow. We have tested no fluoride, whose gap may be several eV too narrow.", "r²SCAN+U can choose the wrong magnetic order, or give one to a crystal that really has none."], "caution": "Some of these results are doubtful; see the notes after them.", "structure": {"cell": {"a": 4.885, "b": 5.218, "c": 8.517, "alpha": 73.73, "beta": 89.5, "gamma": 62.49}, "sites": [["Cr", "1a", 0, 0, 0], ["Cr", "1a", 0.2333, 0.4691, 0.7656], ["Cr", "1a", 0.487, 0.9806, 0.5075], ["Cr", "1a", 0.7405, 0.4873, 0.2545], ["O", "1a", 0.1828, 0.2342, 0.9477], ["F", "1a", 0.1807, 0.233, 0.3164], ["F", "1a", 0.2448, 0.7353, 0.8795], ["F", "1a", 0.2282, 0.2319, 0.633], ["F", "1a", 0.297, 0.7278, 0.5702], ["F", "1a", 0.2993, 0.7362, 0.1935], ["F", "1a", 0.6782, 0.2349, 0.4465], ["F", "1a", 0.6791, 0.2365, 0.8133], ["F", "1a", 0.7454, 0.7346, 0.3816], ["F", "1a", 0.7362, 0.2358, 0.1288], ["F", "1a", 0.7976, 0.7318, 0.6991], ["F", "1a", 0.8038, 0.7405, 0.0645]], "relaxed_in": "r²SCAN+U (U = 1 eV on Cr)", "before_relaxation": {"source": "a calculated one from the Alexandria database", "space_group": "P1", "cell": {"a": 5.062, "b": 5.319, "c": 8.799, "alpha": 73.39, "beta": 89.59, "gamma": 62.12}, "sites": [["Cr", "1a", 0, 0, 0], ["Cr", "1a", 0.235, 0.472, 0.7642], ["Cr", "1a", 0.4883, 0.9822, 0.5074], ["Cr", "1a", 0.7417, 0.4884, 0.2545], ["O", "1a", 0.181, 0.2356, 0.9445], ["F", "1a", 0.1765, 0.2357, 0.3209], ["F", "1a", 0.2357, 0.7386, 0.8785], ["F", "1a", 0.2407, 0.232, 0.6333], ["F", "1a", 0.3023, 0.7296, 0.5741], ["F", "1a", 0.3063, 0.7353, 0.1888], ["F", "1a", 0.6754, 0.2356, 0.4421], ["F", "1a", 0.6753, 0.2388, 0.8181], ["F", "1a", 0.7355, 0.7368, 0.3811], ["F", "1a", 0.748, 0.2369, 0.1289], ["F", "1a", 0.8035, 0.7319, 0.6943], ["F", "1a", 0.8088, 0.7422, 0.0684]]}}, "values": {"formation_energy_eV_per_atom": -2.893, "energy_above_hull_meV_per_atom": 28, "band_gap_eV": 1.07, "density_g_per_cm3": 3.93, "volume_Å3_per_atom": 11.44, "magnetic_order": "ferromagnetic", "kind_of_order_is_decided_in_this_method": false, "net_moment_μB_per_formula_unit": 11.0, "dimensions_of_bonding": 3, "is_polar": true, "nearest_neighbours_Å": {"Cr–O": 1.78, "Cr–F": 1.9}, "neighbours": {"Cr1 and Cr2": "1 O at 1.78 Å and 5 F at 1.90 to 1.96 Å [CrOF₅ octahedron, angles 86 to 94°]", "Cr3 and Cr4": "6 F at 1.90 to 1.92 Å [CrF₆ octahedron]", "O": "2 Cr at 1.78 Å (138° apart)", "F1, F2, F3, F4, F5, F6, F7, F8, F9, F10 and F11": "2 Cr at 1.90 to 1.96 Å (139 to 143° apart)"}, "shortest_distances_of_other_pairs_Å": {"Cr–Cr": 3.33}, "lowest_mixture_of_other_formulas": [{"formula": "CrF3", "space_group": "R-3c", "share_of_atoms": 0.917, "formation_energy_eV_per_atom": -3.044, "structure_is_from": "the Materials Project"}, {"formula": "Cr5O12", "space_group": "Pbcn", "share_of_atoms": 0.071, "formation_energy_eV_per_atom": -1.84, "structure_is_from": "the Materials Project"}, {"formula": "O2", "share_of_atoms": 0.013}], "energy_above_that_mixture_meV_per_atom": 28}, "notes_on_the_results": {"notes": ["Through their 1 O and 5 F, Cr1 and Cr2 each share corners with 6 Cr (Cr–O/F–Cr 138 to 143°). Through their 6 F, Cr3 and Cr4 each share corners with 6 Cr (Cr–F–Cr 139 to 143°).", "Another structure of this formula, one from the Materials Project in space group C2, lies 1 meV per atom below the crystal, which counts as a tie, and has nearly the same volume.", "The magnetic order is undecided, since the lowest states are too close to rank with confidence.", "Occupations of the d shells' natural orbitals, out of 1 for each spin, with U = 1 eV on Cr: Cr1, majority 0.97, 0.96, 0.79, 0.34, 0.25 and minority 0.24, 0.20, 0.11 × 2, 0.08; Cr2, majority 0.97, 0.96, 0.79, 0.34, 0.24 and minority 0.24, 0.20, 0.11 × 2, 0.08; Cr3, majority 0.97 × 3, 0.24, 0.23 and minority 0.19 × 2, 0.08 × 3; Cr4, majority 0.97 × 3, 0.24 × 2 and minority 0.19 × 2, 0.08 × 3.", "The electrons with a U may settle in several states, and this is the lowest that a search found in this cell.", "Whether the band gap is direct is left open, since the calculated cell is nearly 2 copies of a smaller one, whose bands it folds together."]}, "run_times": {"relaxation_and_ground_state": ["The learned potential PET-OMat, first guess at the structure, which DFT may not use (16 atoms): 10 s on 4 vCPUs (AMD EPYC).", "r²SCAN+U single point, 47 runs (spin-polarised): from 9 s (16 atoms, 60 k-points, light settings) to 39 s (16 atoms, 224 k-points) on 16 vCPUs (AMD EPYC), summing to 16 min.", "r²SCAN+U single point, 3 runs (16 atoms, light settings): from 22 s (32 k-points, spin-polarised) to 24 s (60 k-points) on 4 vCPUs (AMD EPYC), summing to 68 s.", "r²SCAN+U search for the lowest filling of the orbitals, 2 runs (16 atoms, 18 k-points, spin-polarised, light settings): 21 to 53 s each on 4 vCPUs (AMD EPYC).", "r²SCAN+U relaxation, 5 runs (spin-polarised): from 41 s (16 atoms, 60 k-points, 7 steps) to 2.0 min (32 atoms, 60 k-points, 9 steps) on 16 vCPUs (AMD EPYC), summing to 7.0 min.", "r²SCAN+U single point with band energies, 2 runs (16 atoms, 224 k-points, spin-polarised): 41 s (bands at 98 k-points) and 57 s (bands at 193 k-points) on 16 vCPUs (AMD EPYC).", "Together these used 6.7 vCPU-hours."]}}